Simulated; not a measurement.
{"formula": "PtAuZn4", "space_group": "C2/m", "property": "relaxed structure and formation energy", "method": {"name": "r²SCAN", "program": "dft", "known_error": "On alloys and other crystals with few anions or none in our tests, it missed measured formation enthalpies by 0.05 eV per atom and volumes by 1.5% on average. Its competing phases and elements may have used any of our builds. Put on one zero, their energies agreed within 0.13 meV per atom in nine of ten, but about one magnetic run in fifty ended in another state."}, "notes": ["The values with spin–orbit coupling rest on a further run, with no atom moved. All the others leave it out.", "The hull is built from a list of measured and predicted phases of these elements, in the same method. Most of those were relaxed by a learned potential and then loosely by DFT, which in a few left the potential's cell as it was.", "In our tests the cohesive energies of 22 transition metals missed by 0.4 eV per atom on average, and a compound carries its elements' errors in proportion.", "The states at the Fermi level are averaged over about 0.1 eV.", "A label such as Zn1 counts that element's sites, in the structure's order.", "The formation energy is relative to fcc Pt, fcc Au and hcp Zn.", "Our list of phases has no other structure of this formula, so none was compared."], "structure": {"cell": {"a": 9.019, "b": 2.907, "c": 7.312, "beta": 113.86}, "sites": [["Pt", "2a", 0, 0, 0], ["Au", "2c", 0, 0, 0.5], ["Zn", "4i", 0.3321, 0, 0.6741], ["Zn", "4i", 0.3337, 0, 0.1591]], "relaxed_in": "r²SCAN", "before_relaxation": {"source": "a calculated one from the Alexandria database", "space_group": "C2/m", "cell": {"a": 9.171, "b": 2.91, "c": 7.48, "beta": 114.14}, "sites": [["Pt", "2a", 0, 0, 0], ["Au", "2c", 0, 0, 0.5], ["Zn", "4i", 0.333, 0, 0.674], ["Zn", "4i", 0.3345, 0, 0.1582]]}}, "values": {"formation_energy_eV_per_atom": -0.316, "energy_above_hull_meV_per_atom": 55, "cohesive_energy_eV_per_atom": 2.81, "band_gap_eV": 0.0, "states_at_fermi_level_per_eV_per_atom": 0.29, "unenhanced_sommerfeld_coefficient_mJ_per_K2_per_mol_of_atoms": 0.68, "density_g_per_cm3": 12.38, "volume_Å3_per_atom": 14.61, "magnetic_order": "none", "formation_energy_with_spin_orbit_eV_per_atom": -0.311, "band_gap_with_spin_orbit_eV": 0.0, "states_at_fermi_level_with_spin_orbit_per_eV_per_atom": 0.3, "dimensions_of_bonding": 3, "is_polar": false, "nearest_neighbours_Å": {"Zn–Zn": 2.64, "Pt–Zn": 2.67, "Au–Zn": 2.74}, "neighbours": {"Pt": "10 Zn (4 at 2.67, 4 at 2.68 and 2 at 2.75 Å) and 2 Pt at 2.91 Å [cuboctahedron]", "Au": "10 Zn (2 at 2.74 and 8 at 2.75 Å) and 2 Au at 2.91 Å [cuboctahedron]", "Zn1": "2 Pt at 2.68 Å, 7 Zn at 2.70 to 2.91 Å and 3 Au (1 at 2.74 and 2 at 2.75 Å) [cuboctahedron]", "Zn2": "7 Zn at 2.64 to 2.91 Å, 3 Pt (2 at 2.67 and 1 at 2.75 Å) and 2 Au at 2.75 Å [cuboctahedron]"}, "shortest_distances_of_other_pairs_Å": {"Pt–Au": 3.66}, "lowest_mixture_of_other_formulas": [{"formula": "PtZn3", "space_group": "I4/mmm", "share_of_atoms": 0.667, "formation_energy_eV_per_atom": -0.441, "structure_is_from": "the Materials Project"}, {"formula": "AuZn", "space_group": "P2_13", "share_of_atoms": 0.333, "formation_energy_eV_per_atom": -0.232, "structure_is_by_analogy": true}], "energy_above_that_mixture_meV_per_atom": 55}, "notes_on_the_results": {"notes": ["DFT reaches this structure both by itself and after a learned potential has taken the relaxation's first steps. No distortion of lower symmetry was looked for, except any that an order of spins or orbitals brings, so the crystal may be unstable against one.", "The AuZn in the mixture lies 10 meV per atom below a measured form, which is in space group Pm-3m (COD 1510322).", "No lower state came from starting with parallel or opposed spins."]}, "run_times": {"relaxation_and_ground_state": ["The learned potential PET-MAD, first guess at the structure, which DFT may not use (6 atoms): 14 s on 4 vCPUs (Intel Xeon).", "r²SCAN single point, 9 runs (6 atoms): from 9 s (400 k-points, light settings) to 24 s (972 k-points) on 4 vCPUs (AMD EPYC), summing to 2.1 min.", "r²SCAN single point, 4 runs (12 atoms, spin-polarised, light settings): from 10 s (192 k-points) to 17 s (200 k-points) on 16 vCPUs (AMD EPYC), summing to 50 s.", "r²SCAN relaxation, 3 runs (6 atoms): from 13 s (972 k-points, 4 steps) to 16 s (432 k-points, 11 steps) on 16 vCPUs (AMD EPYC), summing to 45 s.", "r²SCAN relaxation (6 atoms, 180 k-points, 7 steps): 16 s on 4 vCPUs (AMD EPYC).", "r²SCAN single point with band energies (6 atoms, 588 k-points, bands at 614 k-points): 12 s on 16 vCPUs (AMD EPYC).", "r²SCAN single point with density of states (6 atoms, 240 k-points, 1,920-point k-mesh for the density of states): 9 s on 16 vCPUs (AMD EPYC).", "r²SCAN+SOC single point with density of states (6 atoms, 240 k-points, 1,920-point k-mesh for the density of states): 37 s on 16 vCPUs (AMD EPYC).", "Together these used 51 vCPU-minutes."]}}